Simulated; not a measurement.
{"defect": "interstitial O", "place": "5.8 Å into the amorphous HfO₂ from interface 1, amorphous HfO₂ under amorphous Al₂O₃", "stack": "amorphous HfO₂ on amorphous Al₂O₃", "series": ["interstitial O in a stack of amorphous HfO₂ on amorphous Al₂O₃, by its depth at interface 1, amorphous HfO₂ under amorphous Al₂O₃", "interstitial O beside site 90 in a stack of amorphous HfO₂ on amorphous Al₂O₃, and in stacks made from the same glass, by the share of Zr among Hf and Zr"], "model": "The clean cell has 250 atoms and is 11.0 × 11.0 Å in the plane. It repeats 12 Å of amorphous HfO₂ and 11 Å of amorphous Al₂O₃, with no vacuum. The periodic stack has 12 Å of amorphous HfO₂ and 11 Å of amorphous Al₂O₃, with two abrupt interfaces and no hydrogen. Both glasses were melted and quenched together, with walls to keep their cations from mixing, on the learned potential NEP89, and then annealed on the learned potential PET-MAD, while a restraint kept the layers from polarising along the normal. This one was chosen from 8 that r²SCAN relaxed, by their energies, gaps, built-in fields and odd coordinations. r²SCAN aged it by keeping whichever of 210 local disturbances lowered it, and relaxed its atoms and its period at a fixed area. It is one model of many possible local structures.", "method": "Plane-wave PAW DFT in our DFT code, with waves that fade out about a cutoff of 510 eV and end at 561, the one k-point (¼, ¼, ¼) and 0.01 eV of Gaussian smearing. The meta-GGA r²SCAN and the screened hybrid HSE06 each relaxed all the atoms, at a fixed lattice. The learned potential PET-MAD, which knows no charge, relaxed 76 starts near this site and proposed 32 forms. Rough neutral single points, and then the relaxed states' orbitals, suggested which charges could be stable with the Fermi level between about -0.3 and 5.5 eV on HSE06's scale below. No charge past ±4 was tried, nor past ±2 in a cell that differs from the clean one only by an O atom or an added H. r²SCAN relaxed the likeliest forms, and some that were built by rule, with the charge +2, +1, 0, −1 or −2. In each charge that it held, it also relaxed any new form among the lowest two that another learned potential found from those forms and 32 or more distortions. That search had two rounds, whose starts and forms are counted together, repeats included. The second had more and other distortions, and handed up to twice as many forms to r²SCAN. HSE06 relaxed the lowest of them and further starts, with the charge +2, +1, 0, −1 or −2. Each charge's lowest state was then solved again, in every functional, with a free spin and a search for lower electronic states. A charge counts only if it stays at the defect. Its periodic images are removed by this study's own solution of Komsa and Pasquarello's model, with a Gaussian charge and a fitted dipole between layers of calculated permittivity, lined up at the far atoms. As a check, HSE06 relaxed each state again in a cell of twice the area, without that search. A layer's band edges are calculated apart, in the same functional on a k-mesh, and lined up by the potential at its inner atoms. They are the bulk material's, and lack a thin layer's confinement, though a monolayer's are those of the lone sheet. A crystal's have r²SCAN's shift from spin–orbit coupling, which nothing else has, and a glass's lie in the tails of its bands. No energy has vibrations or temperature.", "known_errors": "Against 10 measured levels of dangling bonds at Si and SiC under SiO₂, HSE06 was 0.58 eV off on average (28% of the gap). That failed our check, as it did no better between like cases than predicting no change. On Si its +1/0 levels were on average 0.31 eV too low (28%), and its 0/−1 levels 0.13 eV too high (12%). On SiC those of a C adatom over a second-layer C, which may not be the measured centre, were 2.01 eV too high (62%). Against 46 measured levels of main-group defects in bulk crystals, placed in the middle of such stacks' channels, HSE06 gave a value for 43, and was 0.13 eV off on average (7% of the gap). That missed our marks, but beat predicting no change between like cases. Against 24 measured levels of transition metals placed likewise, HSE06 was 0.18 eV off on average (13% of the gap). That passed our check. Against 9 measured levels in insulators, which are less surely assigned, HSE06 gave a value for 7, and was 0.54 eV off on average (8% of the insulator's calculated gap), mostly too low. That missed our marks, but beat predicting no change between like cases. Against 36 measured valence offsets at insulators, HSE06 was 0.73 eV off on average (36% of their size), mostly too low. That missed our marks, but beat predicting no change between like cases. HSE06's isotropic hyperfine couplings were a median of 22% from 9 measured ones. That missed our marks, but beat predicting no change between like cases. This stack's HSE06 barrier for electrons from amorphous HfO₂ into amorphous Al₂O₃, as a mean over its interfaces, is 0.35 eV (126%) under the difference of their measured barriers on Si, and has the opposite sign, so which side's band edge is the higher is probably wrong here. A 4×4 k-mesh moved r²SCAN's formation energies of seven defects by up to 0.03 eV (about 1%) in a stack on Si that is 12 Å wide, and a Si vacancy's by 0.18 eV (about 5%) in one of 11 Å. The search for forms had one round unless the method says two, and it can miss a lower one, above all in a glass. After one round, a harder search put some charge over 0.1 eV lower in r²SCAN in 18 of 70 random defects, by 0.55 eV on average (19% of those formation energies) and up to 1.3. After two, a third round did so in 8 of 50 others, by 0.47 eV on average (23% of those formation energies) and up to 1.0. A state with fewer than two unpaired electrons had our DFT code's light search for lower electronic states, and its standard one lowered none of 180 such states. In 139 defects, VASP's r²SCAN levels on the same structures differed by 0.02 eV on average (0.8% of the first layer's HSE06 gap).", "notes": ["In charge +1 the atoms ended in different forms in HSE06 and r²SCAN, so part of their difference is one of structure.", "In HSE06's charge −1 and −2 the stack has rebonded well beyond the defect, and an atom over 5 Å away has moved by over 1 Å. Its energy and levels include that rearrangement.", "In HSE06's charge +2 two separate pairs of anions have bonded to each other (O57–O97 and O77–O251). A neutral interstitial makes one such peroxide, and the second takes the two holes. A level that makes it may be the stack's own, and the search reaches it beside only some defects.", "In HSE06's charge −1 and −2 the added atom has displaced one of the stack's own, which leaves O111 as the interstitial. ", "In HSE06's charge −1 and −2 the atoms that have moved or rebonded reach nearly or right across the cell, so that form may need its own periodic images. A cell of twice the area gave no check of it.", "A level within about 1 eV of an edge of amorphous HfO₂ may be that of a carrier which the glass traps by itself, beside the defect.", "In charge −1 it lies 4.1 Å into the amorphous HfO₂ from interface 2, amorphous HfO₂ over amorphous Al₂O₃.", "In charge −2 it lies 4.1 Å into the amorphous HfO₂ from interface 2, amorphous HfO₂ over amorphous Al₂O₃.", "In HSE06 the conduction band of amorphous Al₂O₃ reaches into the gap of amorphous HfO₂, to 5.26 eV, so a level or a Fermi level over that lies in that band.", "In the cell of twice the area, the stack rearranged far from the defect in charge +2, so that gives no check."], "conventions": "Edges, levels and orbitals count from each functional's own valence edge of amorphous HfO₂, where that layer comes nearest to the defect. A formation energy has the Fermi level there, and exchanges atoms with O₂ molecules. Atoms keep their numbers in the clean stack. The near atoms' places count from the defect's centre, with z across the layers. Each is at its periodic image nearest that, so a bond may cross the cell's edge. An IAO charge is an atom's charge in our DFT code's intrinsic atomic orbitals. A distortion includes any shift of whole layers against each other, which so small a cell can exaggerate.", "band_edges_eV": {"HSE06": {"amorphous HfO₂": {"valence": 0.0, "conduction": 5.55}, "amorphous Al₂O₃": {"valence": -0.18, "conduction": 5.26}}, "HISS": {"amorphous HfO₂": {"valence": 0.0, "conduction": 6.36}, "amorphous Al₂O₃": {"valence": -0.25, "conduction": 6.26}}, "TASK": {"amorphous HfO₂": {"valence": 0.0, "conduction": 5.32}, "amorphous Al₂O₃": {"valence": -0.13, "conduction": 5.99}}, "r²SCAN": {"amorphous HfO₂": {"valence": 0.0, "conduction": 4.44}, "amorphous Al₂O₃": {"valence": -0.12, "conduction": 4.26}}}, "lowest held charges as the Fermi level rises through the gap of amorphous HfO₂": {"HSE06": ["+2", "0", "−2"], "HISS": ["+2", "0", "−2"], "TASK": ["+2", "0", "−2"], "r²SCAN": ["+2", "0", "−2"]}, "charge_transition_levels": [{"charges": "+2/+1", "eV": {"HSE06": 1.28, "HISS": 1.78, "TASK": 0.32, "r²SCAN": 0.31}, "against amorphous HfO₂": {"in the gap": ["HSE06", "HISS", "TASK", "r²SCAN"]}, "in_HSE06": {"both_charges_can_be_the_lowest": false, "note": "The two charges differ in their bonds, so the distortion and any relaxation energy include that rebonding, which may have a barrier.", "from the edges of amorphous HfO₂, eV": {"over_valence": 1.28, "under_conduction": 4.28}, "from the edges of amorphous Al₂O₃, eV": {"over_valence": 1.45, "under_conduction": 3.99}}}, {"charges": "+2/0", "eV": {"HSE06": 1.08, "HISS": 1.57, "TASK": 0.22, "r²SCAN": 0.25}, "against amorphous HfO₂": {"in the gap": ["HSE06", "HISS", "TASK", "r²SCAN"]}, "in_HSE06": {"both_charges_can_be_the_lowest": true, "note": "The two charges differ in their bonds, so the distortion and any relaxation energy include that rebonding, which may have a barrier.", "from the edges of amorphous HfO₂, eV": {"over_valence": 1.08, "under_conduction": 4.47}, "from the edges of amorphous Al₂O₃, eV": {"over_valence": 1.26, "under_conduction": 4.18}}}, {"charges": "+1/0", "eV": {"HSE06": 0.89, "HISS": 1.37, "TASK": 0.13, "r²SCAN": 0.19}, "against amorphous HfO₂": {"in the gap": ["HSE06", "HISS", "TASK", "r²SCAN"]}, "in_HSE06": {"both_charges_can_be_the_lowest": false, "mass_weighted_distortion_angstrom_root_u": 20.7, "note": "The two charges differ in their bonds, so the distortion and any relaxation energy include that rebonding, which may have a barrier.", "from the edges of amorphous HfO₂, eV": {"over_valence": 0.89, "under_conduction": 4.66}, "from the edges of amorphous Al₂O₃, eV": {"over_valence": 1.07, "under_conduction": 4.37}, "at the fixed atoms of charge +1": {"vertical_level_eV": 3.21, "relaxation_energy_eV": 2.31}, "eV in a cell of twice the area": 0.88}}, {"charges": "0/−1", "eV": {"HSE06": 1.78, "HISS": 2.32, "TASK": 0.58, "r²SCAN": 0.66}, "against amorphous HfO₂": {"in the gap": ["HSE06", "HISS", "TASK", "r²SCAN"]}, "in_HSE06": {"both_charges_can_be_the_lowest": false, "note": "The two charges differ in their bonds, so the distortion and any relaxation energy include that rebonding, which may have a barrier.", "from the edges of amorphous HfO₂, eV": {"over_valence": 1.78, "under_conduction": 3.78}, "from the edges of amorphous Al₂O₃, eV": {"over_valence": 1.95, "under_conduction": 3.49}}}, {"charges": "0/−2", "eV": {"HSE06": 1.36, "HISS": 1.86, "TASK": 0.43, "r²SCAN": 0.48}, "against amorphous HfO₂": {"in the gap": ["HSE06", "HISS", "TASK", "r²SCAN"]}, "in_HSE06": {"both_charges_can_be_the_lowest": true, "note": "The two charges differ in their bonds, so the distortion and any relaxation energy include that rebonding, which may have a barrier.", "from the edges of amorphous HfO₂, eV": {"over_valence": 1.36, "under_conduction": 4.2}, "from the edges of amorphous Al₂O₃, eV": {"over_valence": 1.53, "under_conduction": 3.9}}}, {"charges": "−1/−2", "eV": {"HSE06": 0.94, "HISS": 1.41, "TASK": 0.27, "r²SCAN": 0.31}, "against amorphous HfO₂": {"in the gap": ["HSE06", "HISS", "TASK", "r²SCAN"]}, "in_HSE06": {"both_charges_can_be_the_lowest": false, "note": "The two charges differ in their bonds, so the distortion and any relaxation energy include that rebonding, which may have a barrier.", "from the edges of amorphous HfO₂, eV": {"over_valence": 0.94, "under_conduction": 4.61}, "from the edges of amorphous Al₂O₃, eV": {"over_valence": 1.12, "under_conduction": 4.32}, "at the fixed atoms of charge −1": {"vertical_level_eV": 2.57, "relaxation_energy_eV": 1.63}}}], "U = E(q+1) + E(q−1) − 2E(q), in eV, by q": {"+1": {"HSE06": -0.38, "HISS": -0.41, "TASK": -0.19, "r²SCAN": -0.13}, "0": {"HSE06": 0.88, "HISS": 0.95, "TASK": 0.46, "r²SCAN": 0.47}, "−1": {"HSE06": -0.83, "HISS": -0.92, "TASK": -0.31, "r²SCAN": -0.35}}, "charge_states": [{"charge": "+2", "formation_energy_eV": {"HSE06": -1.36, "HISS": -2.44, "r²SCAN": 0.17}, "in_HSE06": {"net_spin_moment_mu_B": 0, "atoms": [{"atom": "O251", "bonds_angstrom": {"O77": 1.459, "Hf4": 2.108, "Hf6": 2.458, "Hf1": 2.822}, "bond_angles_degrees": [75.1, 87.0, 100.6, 107.5, 121.2, 165.2], "iao_charge": -0.43}, {"atom": "Hf4", "bonds_angstrom": {"O41": 2.064, "O251": 2.108, "O246": 2.114, "O250": 2.131, "O53": 2.159, "O54": 2.16, "O77": 2.234}, "iao_charge": 1.56, "iao_charge_in_the_clean_stack": 1.55}, {"atom": "O114", "bonds_angstrom": {"Hf21": 2.081, "Hf1": 2.104, "Hf7": 2.177}, "bond_angles_degrees": [100.7, 102.1, 103.1], "iao_charge": -0.78, "iao_charge_in_the_clean_stack": -0.82}, {"atom": "Hf6", "bonds_angstrom": {"O213": 2.014, "O90": 2.021, "O56": 2.064, "O194": 2.071, "O57": 2.435, "O251": 2.458, "O43": 2.762}, "iao_charge": 1.59, "iao_charge_in_the_clean_stack": 1.55}, {"atom": "O92", "bonds_angstrom": {"Hf5": 2.073, "Hf20": 2.135, "Hf11": 2.143}, "bond_angles_degrees": [98.7, 103.3, 156.4], "iao_charge": -0.79, "iao_charge_in_the_clean_stack": -0.81}, {"atom": "Hf10", "bonds_angstrom": {"O42": 2.058, "O70": 2.068, "O198": 2.105, "O214": 2.134, "O219": 2.139, "O87": 2.142}, "iao_charge": 1.65, "iao_charge_in_the_clean_stack": 1.63}, {"atom": "O97", "bonds_angstrom": {"O57": 1.439, "Hf1": 2.032, "Hf33": 2.17}, "bond_angles_degrees": [77.7, 126.8, 148.0], "iao_charge": -0.37, "iao_charge_in_the_clean_stack": -0.75}, {"atom": "Hf34", "bonds_angstrom": {"O193": 1.957, "O87": 1.974, "O230": 2.011, "O236": 2.12, "O189": 2.313, "O68": 2.344}, "iao_charge": 1.63, "iao_charge_in_the_clean_stack": 1.59}], "new_bonds_angstrom": {"Hf1–O251": 2.82, "Hf4–O251": 2.11, "Hf6–O251": 2.46, "Hf34–O68": 2.34, "O57–O97": 1.44, "O71–Al121": 2.27, "O77–O251": 1.46}, "broken_bonds_angstrom": {"Hf4–O114": 2.88, "Hf6–O92": 2.93, "Hf10–O97": 3.46, "Hf34–O42": 3.36, "Hf34–O214": 2.96}, "largest_move_of_a_host_atom_angstrom": {"within 5 Å": 1.06, "beyond": 0.57}, "included_correction_for_periodic_images_eV": 0.13, "near_atoms_angstrom": {"O251": [0.25, 0.05, 0.28], "O77": [-1.0, -0.02, 1.03], "O97": [-1.44, -0.42, -1.48], "O57": [-1.13, 0.98, -1.62], "Hf4": [0.32, -1.81, 1.27], "Hf6": [0.3, 2.44, -0.29], "Hf1": [0.32, -0.46, -2.49], "O114": [1.56, -1.69, -1.32], "O43": [1.83, 0.85, -1.94], "O246": [-1.05, -2.59, -0.13], "O213": [0.93, 2.17, 1.6], "O234": [2.87, 0.14, 0.73], "Hf33": [-2.73, -1.33, 0.01], "Hf8": [-0.3, 1.12, 2.84], "O41": [0.71, -0.67, 2.94], "O90": [-1.59, 2.87, 0.31], "Hf21": [3.29, -0.55, -1.11], "O250": [2.4, -2.22, 1.45], "O53": [-1.39, -2.25, 2.51], "O194": [2.3, 2.94, -0.34], "O54": [0.59, -3.94, 1.48], "O42": [-1.23, -1.66, -3.78], "O56": [0.36, 4.5, -0.38], "O92": [1.41, 3.41, -2.82], "O70": [-3.76, -2.18, -1.73], "Hf7": [2.23, -3.18, -2.77], "Hf20": [3.16, 2.2, -2.98], "Hf11": [0.15, 2.66, -4.37], "Hf10": [-3.06, -2.6, -3.63], "Hf5": [2.12, 4.79, -1.44], "O87": [-1.73, -4.25, -3.96], "O193": [1.14, -4.34, -4.36], "O198": [-4.41, -1.25, -4.52], "O236": [-0.79, 4.52, -4.92], "O230": [-0.23, -2.68, -6.36], "Hf34": [-0.47, -4.46, -5.46], "O214": [-3.0, -2.93, -5.74], "O219": [-4.3, -4.33, -3.79], "O189": [-2.21, -5.24, -6.77], "O68": [0.31, -4.83, -7.64]}}, "higher_forms_without_the_electronic_search": {"HSE06": [{"eV_higher": 0.29, "net_spin_moment_mu_B": 0, "new_bonds_angstrom": {"Hf1–O251": 2.45, "Hf3–O199": 2.46, "Hf4–O251": 2.27, "Hf6–O251": 2.37, "Hf11–O180": 2.74, "Hf37–O219": 2.19, "O57–O79": 1.45, "O77–O251": 1.45}, "broken_bonds_angstrom": {"Hf6–O92": 2.84}}], "r²SCAN": [{"eV_higher": 0.18, "net_spin_moment_mu_B": 0, "new_bonds_angstrom": {"Hf1–O251": 2.43, "Hf3–O199": 2.47, "Hf4–O251": 2.28, "Hf6–O251": 2.35, "Hf11–O180": 2.71, "Hf37–O219": 2.21, "O57–O79": 1.49, "O71–Al121": 2.28, "O77–O251": 1.48}}, {"eV_higher": 0.44, "net_spin_moment_mu_B": 0, "new_bonds_angstrom": {"Hf1–O251": 2.42, "Hf6–O251": 2.33, "O57–O251": 1.53, "O77–O251": 1.41}}, {"eV_higher": 0.47, "net_spin_moment_mu_B": 0, "new_bonds_angstrom": {"Hf1–O251": 2.36, "Hf3–O199": 2.65, "Hf6–O251": 2.35, "Hf8–O90": 2.28, "O57–O251": 1.57, "O77–O251": 1.4}, "broken_bonds_angstrom": {"Hf28–O90": 3.16, "Hf31–O99": 2.9}}]}}, {"charge": "+1", "formation_energy_eV": {"HSE06": -0.09, "HISS": -0.66, "r²SCAN": 0.49}, "in_HSE06": {"net_spin_moment_mu_B": 1, "atoms": [{"atom": "O251", "bonds_angstrom": {"O77": 1.287, "Hf4": 2.199, "Hf33": 2.244}, "bond_angles_degrees": [105.5, 116.2, 129.0], "iao_charge": -0.22}, {"atom": "O77", "bonds_angstrom": {"O251": 1.287, "Hf8": 2.185}, "bond_angles_degrees": [117.0], "iao_charge": -0.14, "iao_charge_in_the_clean_stack": -0.78}, {"atom": "Hf4", "bonds_angstrom": {"O41": 2.088, "O250": 2.095, "O54": 2.113, "O246": 2.119, "O114": 2.145, "O251": 2.199, "O53": 2.27}, "iao_charge": 1.56, "iao_charge_in_the_clean_stack": 1.55}, {"atom": "Hf33", "bonds_angstrom": {"O59": 2.075, "O97": 2.095, "O246": 2.101, "O58": 2.113, "O70": 2.142, "O215": 2.234, "O251": 2.244}, "iao_charge": 1.58, "iao_charge_in_the_clean_stack": 1.6}], "new_bonds_angstrom": {"Hf4–O251": 2.2, "Hf33–O251": 2.24, "O77–O251": 1.29}, "broken_bonds_angstrom": {"Hf4–O77": 3.17, "Hf33–O77": 3.04}, "largest_move_of_a_host_atom_angstrom": {"within 5 Å": 1.13, "beyond": 0.28}, "hirshfeld_spins": {"O77": 0.52, "O251": 0.34}, "hyperfine_couplings_MHz": [{"atom": "O77", "isotope": "O-17", "isotropic": -54.1, "principal_values": [-255.5, 44.6, 48.5]}, {"atom": "O251", "isotope": "O-17", "isotropic": -41.2, "principal_values": [-173.3, 23.2, 26.5]}, {"atom": "O103", "isotope": "O-17", "isotropic": -9.9, "principal_values": [-23.6, -3.1, -3.0]}, {"atom": "O90", "isotope": "O-17", "isotropic": -8.2, "principal_values": [-21.7, -1.5, -1.4]}], "localised_orbitals": [{"eV": 2.67, "spin": "down", "filling": 0.0, "share_on_the_near_atoms": 0.96, "largest_shares": {"O77": 0.48, "O251": 0.32}}], "included_correction_for_periodic_images_eV": 0.04, "near_atoms_angstrom": {"O251": [-1.17, -0.42, 0.6], "O114": [1.04, -1.45, -0.86], "O77": [-1.46, 0.68, 1.2], "O57": [-0.85, 1.12, -1.48], "Hf4": [0.35, -1.92, 1.12], "Hf1": [-0.09, -0.48, -2.45], "O213": [0.93, 1.96, 1.36], "Hf6": [0.35, 2.52, -0.53], "O43": [1.75, 0.86, -1.8], "O41": [0.59, -0.63, 2.74], "O234": [2.79, 0.07, 0.78], "O246": [-1.21, -2.81, -0.01], "O97": [-1.92, -1.33, -2.05], "Hf8": [-0.18, 1.26, 2.88], "Hf21": [3.03, -0.61, -1.09], "Hf33": [-2.91, -1.58, -0.22], "O90": [-1.55, 3.01, 0.18], "O58": [-3.5, 0.41, -0.6], "O250": [2.38, -2.3, 1.47], "O53": [-1.37, -2.27, 2.56], "O215": [-3.7, -0.72, 1.68], "O54": [0.55, -3.99, 1.5], "O70": [-4.18, -2.3, -1.78], "O59": [-4.01, -3.14, 0.6]}}, "change of HSE06's formation energy in a cell of twice the area, eV": 0.06, "higher_forms_without_the_electronic_search": {"HSE06": [{"eV_higher": 0.14, "net_spin_moment_mu_B": 1, "new_bonds_angstrom": {"Hf1–O251": 2.48, "Hf3–O199": 2.64, "Hf4–O251": 2.22, "Hf6–O251": 2.42, "Hf8–O90": 2.22, "Hf37–O219": 2.53, "O77–O251": 1.44}, "broken_bonds_angstrom": {"Hf28–O90": 3.18, "Hf31–O99": 2.94}}], "r²SCAN": [{"eV_higher": 0.03, "net_spin_moment_mu_B": 1, "new_bonds_angstrom": {"Hf3–O199": 2.64, "Hf8–O251": 2.16, "O77–O251": 1.32}, "broken_bonds_angstrom": {"Hf8–O77": 2.98}}, {"eV_higher": 0.09, "net_spin_moment_mu_B": 1, "new_bonds_angstrom": {"Hf1–O251": 2.52, "Hf3–O199": 2.62, "Hf4–O251": 2.24, "Hf6–O251": 2.44, "O77–O251": 1.45}}, {"eV_higher": 0.21, "net_spin_moment_mu_B": 1, "new_bonds_angstrom": {"Hf8–O251": 2.25, "Hf31–O251": 2.81, "Hf40–O251": 2.23, "O90–O251": 1.47}}, {"eV_higher": 0.25, "net_spin_moment_mu_B": 1, "new_bonds_angstrom": {"Hf6–O251": 2.32, "Hf8–O251": 2.16, "Hf22–O83": 2.05, "Hf22–O94": 2.47, "O77–O251": 1.39}, "broken_bonds_angstrom": {"Hf2–O50": 2.93, "Hf8–O77": 3.15, "Hf27–O192": 3.14, "Hf39–O83": 3.02, "Hf40–O226": 2.86}}, {"eV_higher": 0.3, "net_spin_moment_mu_B": 1, "new_bonds_angstrom": {"Hf1–O251": 2.54, "Hf3–O199": 2.63, "Hf4–O251": 2.1, "Hf6–O251": 2.41, "Hf8–O90": 2.23, "Hf34–O68": 2.57, "Hf37–O219": 2.48, "O77–O251": 1.48}, "broken_bonds_angstrom": {"Hf28–O90": 3.1, "Hf34–O42": 3.11}}]}}, {"charge": "0", "formation_energy_eV": {"HSE06": 0.81, "HISS": 0.71, "r²SCAN": 0.67}, "in_HSE06": {"net_spin_moment_mu_B": 0, "atoms": [{"atom": "O251", "bonds_angstrom": {"O77": 1.446, "Hf4": 2.164, "Hf6": 2.365, "Hf1": 2.465}, "bond_angles_degrees": [71.9, 92.5, 109.4, 112.2, 123.6, 150.8], "iao_charge": -0.42}, {"atom": "Hf11", "bonds_angstrom": {"O79": 1.987, "O105": 2.042, "O49": 2.076, "O92": 2.084, "O57": 2.266, "O236": 2.466}, "iao_charge": 1.68, "iao_charge_in_the_clean_stack": 1.72}, {"atom": "O61", "bonds_angstrom": {"Al121": 1.767, "Hf20": 1.932}, "bond_angles_degrees": [132.4], "iao_charge": -0.81, "iao_charge_in_the_clean_stack": -0.8}, {"atom": "O113", "bonds_angstrom": {"Al121": 1.738, "Hf18": 1.923}, "bond_angles_degrees": [144.1], "iao_charge": -0.82, "iao_charge_in_the_clean_stack": -0.84}, {"atom": "Hf28", "bonds_angstrom": {"O222": 1.911, "O79": 2.047, "O58": 2.052, "O89": 2.104, "O57": 2.182, "O184": 2.371}, "iao_charge": 1.57, "iao_charge_in_the_clean_stack": 1.58}, {"atom": "O90", "bonds_angstrom": {"Hf6": 2.097, "Hf40": 2.12, "Hf8": 2.221}, "bond_angles_degrees": [95.0, 108.5, 140.3], "iao_charge": -0.81, "iao_charge_in_the_clean_stack": -0.81}, {"atom": "Hf31", "bonds_angstrom": {"O179": 2.018, "O58": 2.02, "O51": 2.05, "O216": 2.099, "O215": 2.101, "O89": 2.23}, "iao_charge": 1.53, "iao_charge_in_the_clean_stack": 1.54}, {"atom": "O99", "bonds_angstrom": {"Hf19": 2.082, "Hf16": 2.125, "Hf21": 2.181}, "bond_angles_degrees": [98.9, 102.8, 110.3], "iao_charge": -0.81, "iao_charge_in_the_clean_stack": -0.82}], "new_bonds_angstrom": {"Hf1–O251": 2.47, "Hf3–O199": 2.44, "Hf4–O251": 2.16, "Hf6–O251": 2.37, "Hf8–O90": 2.22, "Hf11–O57": 2.27, "Hf36–O184": 2.37, "Hf37–O219": 2.23, "O77–O251": 1.45}, "broken_bonds_angstrom": {"Hf11–O61": 2.96, "Hf11–O113": 3.36, "Hf28–O90": 3.05, "Hf31–O99": 2.95, "Hf36–O52": 3.01}, "largest_move_of_a_host_atom_angstrom": {"within 5 Å": 0.71, "beyond": 0.44}, "included_correction_for_periodic_images_eV": -0.02, "near_atoms_angstrom": {"O251": [0.0, 0.0, 0.0], "O77": [-1.16, -0.22, 0.84], "Hf4": [0.31, -1.84, 1.1], "Hf6": [0.43, 2.3, -0.34], "Hf1": [0.05, -0.48, -2.42], "O114": [1.32, -1.8, -1.19], "O57": [-0.82, 1.49, -1.92], "O43": [1.72, 0.77, -1.78], "O213": [1.19, 1.99, 1.59], "Hf8": [-0.41, 1.21, 2.54], "O41": [0.62, -0.6, 2.71], "O90": [-1.27, 2.42, 0.89], "O97": [-1.85, -1.13, -2.0], "O246": [-1.16, -2.77, -0.07], "O234": [2.95, 0.14, 0.67], "Hf33": [-2.82, -1.52, -0.14], "Hf21": [3.15, -0.69, -1.14], "O58": [-3.48, 0.44, -0.6], "Hf28": [-2.9, 2.09, -1.68], "O215": [-3.63, -0.67, 1.67], "O105": [-0.26, 0.54, -4.18], "O92": [1.23, 3.29, -2.75], "Hf20": [3.0, 2.1, -2.81], "Hf11": [-0.37, 2.56, -3.86], "O89": [-3.67, 2.97, 0.07], "Hf19": [4.16, -1.26, 1.89], "Hf31": [-4.5, 1.12, 1.0], "O79": [-1.81, 3.41, -2.79], "Hf40": [-2.58, 3.87, 1.72], "O222": [-3.7, 1.26, -3.2], "O179": [-3.8, 2.36, 2.44], "O99": [4.97, -1.18, -0.03], "O51": [4.98, 2.08, 0.02], "O216": [4.86, 0.71, 2.25], "O61": [2.36, 1.69, -4.59], "O49": [-1.63, 2.33, -5.5], "O184": [-4.31, 3.94, -2.16], "Hf16": [5.43, -3.13, -0.72], "O236": [-0.98, 4.79, -4.73], "Al121": [2.45, 2.56, -6.12], "O113": [2.03, 4.16, -5.59], "Hf18": [2.73, -5.12, -5.1]}}, "change of HSE06's formation energy in a cell of twice the area, eV": 0.05, "higher_forms_without_the_electronic_search": {"HSE06": [{"eV_higher": 0.04, "net_spin_moment_mu_B": 0, "new_bonds_angstrom": {"Hf1–O251": 2.47, "Hf3–O199": 2.66, "Hf4–O251": 2.15, "Hf6–O251": 2.47, "Hf11–O57": 2.2, "Hf37–O219": 2.34, "O77–O251": 1.45}, "broken_bonds_angstrom": {"Hf11–O113": 3.38}}], "r²SCAN": [{"eV_higher": 0.1, "net_spin_moment_mu_B": 0, "new_bonds_angstrom": {"Hf3–O86": 2.17, "Hf6–O79": 2.37, "Hf6–O251": 2.2, "Hf7–O111": 2.18, "Hf8–O251": 2.2, "Hf9–O249": 2.09, "Hf22–O53": 2.59, "Hf26–O90": 2.05, "Hf37–O90": 2.03, "Hf40–O251": 2.07, "O57–O77": 1.48, "O109–Al170": 2.03}, "broken_bonds_angstrom": {"Hf3–O207": 3.22, "Hf6–O90": 3.59, "Hf7–O109": 3.32, "Hf28–O90": 3.3, "Hf31–O99": 3.06, "Hf37–O86": 3.32, "Hf38–O46": 2.97, "Hf40–O50": 2.93, "O86–Al161": 2.42}}, {"eV_higher": 0.17, "net_spin_moment_mu_B": 0, "new_bonds_angstrom": {"Hf8–O251": 2.26, "Hf40–O251": 2.24, "O90–O251": 1.47}}, {"eV_higher": 0.47, "net_spin_moment_mu_B": 0, "new_bonds_angstrom": {"Hf4–O251": 2.07, "Hf6–O77": 2.3, "Hf33–O251": 2.18, "O77–O251": 1.41}, "broken_bonds_angstrom": {"Hf2–O50": 2.85, "Hf4–O77": 2.99, "Hf33–O77": 3.25}}, {"eV_higher": 0.69, "net_spin_moment_mu_B": 0, "new_bonds_angstrom": {"Hf1–O77": 2.37, "Hf3–O199": 2.58, "Hf4–O251": 2.27, "Hf6–O251": 2.21, "Hf8–O90": 2.3, "Hf8–O251": 2.25, "Hf11–O57": 2.35, "Hf36–O184": 2.42, "Hf37–O219": 2.38, "O77–O251": 1.45}, "broken_bonds_angstrom": {"Hf8–O77": 3.29, "Hf11–O113": 3.31, "Hf28–O90": 3.08, "Hf31–O99": 2.95, "Hf36–O52": 2.96}}, {"eV_higher": 0.81, "net_spin_moment_mu_B": 0, "new_bonds_angstrom": {"Hf3–O199": 2.61, "Hf28–O251": 2.13, "Hf31–O251": 2.21, "Hf33–O251": 2.17, "Hf37–O219": 2.44, "O58–O251": 1.48}, "broken_bonds_angstrom": {"Hf28–O58": 2.91}}]}}, {"charge": "−1", "formation_energy_eV": {"HSE06": 2.58, "HISS": 3.03, "r²SCAN": 1.33}, "in_HSE06": {"net_spin_moment_mu_B": 1, "atoms": [{"atom": "O251", "bonds_angstrom": {"Hf40": 2.063, "Hf6": 2.178, "Hf8": 2.214}, "bond_angles_degrees": [97.4, 113.7, 136.7], "iao_charge": -0.81}, {"atom": "O77", "bonds_angstrom": {"Hf4": 2.179, "Hf8": 2.343, "Hf33": 2.365}, "bond_angles_degrees": [98.6, 100.0, 145.8], "iao_charge": -0.53, "iao_charge_in_the_clean_stack": -0.78}, {"atom": "Hf3", "bonds_angstrom": {"O175": 2.038, "O184": 2.048, "O219": 2.082, "O46": 2.126, "O75": 2.175, "O86": 2.181}, "iao_charge": 1.54, "iao_charge_in_the_clean_stack": 1.5}, {"atom": "O207", "bonds_angstrom": {"Hf7": 2.025, "Hf5": 2.043, "Hf18": 2.106}, "bond_angles_degrees": [100.6, 105.8, 136.3], "iao_charge": -0.73, "iao_charge_in_the_clean_stack": -0.77}, {"atom": "Hf6", "bonds_angstrom": {"O213": 2.05, "O56": 2.051, "O57": 2.138, "O194": 2.15, "O251": 2.178, "O43": 2.331, "O92": 2.464, "O79": 2.508}, "iao_charge": 1.54, "iao_charge_in_the_clean_stack": 1.55}, {"atom": "O90", "bonds_angstrom": {"Hf37": 2.036, "Hf26": 2.042, "Hf40": 2.174}, "bond_angles_degrees": [102.4, 102.9, 150.0], "iao_charge": -0.73, "iao_charge_in_the_clean_stack": -0.81}, {"atom": "Hf7", "bonds_angstrom": {"O207": 2.025, "O102": 2.113, "O249": 2.118, "O111": 2.171, "O193": 2.194, "O84": 2.212, "O114": 2.35}, "iao_charge": 1.54, "iao_charge_in_the_clean_stack": 1.53}, {"atom": "O109", "bonds_angstrom": {"Al170": 2.01, "Hf30": 2.025, "Hf18": 2.091}, "bond_angles_degrees": [96.2, 96.4, 135.8], "iao_charge": -0.81, "iao_charge_in_the_clean_stack": -0.8}], "new_bonds_angstrom": {"Hf3–O86": 2.18, "Hf6–O79": 2.51, "Hf6–O251": 2.18, "Hf7–O111": 2.17, "Hf8–O251": 2.21, "Hf9–O249": 2.09, "Hf22–O53": 2.54, "Hf26–O90": 2.04, "Hf37–O90": 2.04, "Hf40–O251": 2.06, "O109–Al170": 2.01}, "broken_bonds_angstrom": {"Hf3–O207": 3.24, "Hf6–O90": 3.6, "Hf7–O109": 3.36, "Hf28–O90": 3.31, "Hf31–O99": 3.02, "Hf37–O86": 3.29, "Hf38–O46": 2.99, "Hf40–O50": 2.91, "O86–Al161": 2.41}, "largest_move_of_a_host_atom_angstrom": {"within 5 Å": 2.43, "beyond": 1.11}, "hirshfeld_spins": {"O77": 0.68, "O57": 0.21}, "hyperfine_couplings_MHz": [{"atom": "O77", "isotope": "O-17", "isotropic": -74.2, "principal_values": [-301.9, 39.1, 40.2]}, {"atom": "O57", "isotope": "O-17", "isotropic": -58.3, "principal_values": [-133.6, -20.8, -20.7]}, {"atom": "O53", "isotope": "O-17", "isotropic": -6.4, "principal_values": [-17.0, -1.2, -1.0]}, {"atom": "Hf4", "isotope": "Hf-177", "isotropic": -14.5, "principal_values": [-15.6, -14.9, -13.0]}], "localised_orbitals": [{"eV": 2.31, "spin": "down", "filling": 0.0, "share_on_the_near_atoms": 0.84, "largest_shares": {"O77": 0.61, "O57": 0.18}}], "included_correction_for_periodic_images_eV": -0.01, "near_atoms_angstrom": {"O77": [-1.03, -0.25, 0.72], "O57": [-0.85, 0.9, -1.3], "O114": [1.06, -1.67, -0.96], "Hf4": [0.38, -1.85, 1.15], "Hf1": [-0.04, -0.56, -2.45], "Hf6": [0.54, 2.38, -0.62], "O213": [1.2, 1.92, 1.27], "O43": [1.71, 0.79, -1.85], "Hf8": [-0.4, 1.31, 2.36], "O41": [0.68, -0.49, 2.62], "O251": [-1.2, 2.51, 0.69], "O234": [2.93, 0.05, 0.65], "O246": [-1.18, -2.86, 0.12], "O97": [-1.87, -1.42, -2.04], "Hf33": [-2.8, -1.55, -0.16], "Hf21": [3.09, -0.75, -1.18], "O194": [2.65, 2.78, -0.58], "O79": [-0.99, 3.02, -2.5], "O102": [1.74, -1.58, -3.44], "O56": [0.66, 4.39, -0.2], "Hf7": [1.58, -3.43, -2.42], "O92": [1.48, 3.39, -2.66], "O249": [1.65, -4.31, -0.5], "O84": [3.52, -2.71, -1.65], "Hf26": [-0.42, -4.78, 0.08], "Hf40": [-2.52, 3.98, 1.29], "O111": [-0.19, -4.62, -2.04], "O90": [-1.94, 5.0, -0.54], "Hf5": [2.39, 4.78, -1.27], "Hf37": [-1.69, 4.98, -2.56], "O184": [-3.49, 4.03, -2.5], "O193": [0.98, -4.14, -4.41], "Hf30": [2.82, -1.4, -5.28], "O75": [4.33, 3.91, -2.03], "O207": [2.76, -5.01, -2.87], "O109": [3.53, -3.29, -5.15], "O219": [-4.72, -4.12, -3.95], "O175": [-5.23, -5.08, -1.33], "Hf18": [2.7, -5.2, -4.97], "O86": [-3.96, 4.56, -4.91], "Hf3": [-5.17, 5.01, -3.15], "O46": [4.51, 4.88, -4.81], "Al170": [4.06, -3.46, -7.08]}}, "higher_forms_without_the_electronic_search": {"r²SCAN": [{"eV_higher": 0.92, "net_spin_moment_mu_B": 1, "new_bonds_angstrom": {"Hf1–O251": 2.27, "Hf3–O199": 2.46, "Hf4–O251": 2.11, "Hf6–O251": 2.21, "Hf8–O90": 2.28, "Hf11–O57": 2.24, "Hf36–O184": 2.36, "Hf37–O219": 2.19}, "broken_bonds_angstrom": {"Hf6–O92": 2.92, "Hf11–O61": 3.2, "Hf11–O113": 3.42, "Hf28–O90": 2.86, "Hf36–O52": 2.97, "Hf37–O236": 2.93}}, {"eV_higher": 1.17, "net_spin_moment_mu_B": 1, "new_bonds_angstrom": {"Hf8–O251": 2.22, "Hf15–O251": 2.08, "Hf22–O103": 2.53, "Hf29–O179": 2.74, "Hf31–O251": 2.15, "Hf40–O251": 2.18}, "broken_bonds_angstrom": {"Hf2–O50": 2.91, "Hf31–O99": 3.03, "Hf40–O226": 2.87}}, {"eV_higher": 1.2, "net_spin_moment_mu_B": 1, "new_bonds_angstrom": {"Hf8–O251": 2.12, "Hf31–O251": 2.34, "Hf40–O251": 2.15}, "broken_bonds_angstrom": {"Hf31–O99": 2.9}}, {"eV_higher": 1.27, "net_spin_moment_mu_B": 1, "new_bonds_angstrom": {"Hf8–O251": 2.1, "Hf15–O251": 2.1, "Hf22–O53": 2.72, "Hf22–O103": 2.4, "Hf31–O251": 2.32, "Hf40–O251": 2.21}, "broken_bonds_angstrom": {"Hf17–O50": 3.13, "Hf31–O99": 3.06, "Hf40–O226": 3.4}}]}}, {"charge": "−2", "formation_energy_eV": {"HSE06": 3.52, "HISS": 4.43, "r²SCAN": 1.64}, "in_HSE06": {"net_spin_moment_mu_B": 0, "atoms": [{"atom": "O251", "bonds_angstrom": {"Hf40": 2.099, "Hf6": 2.187, "Hf8": 2.228, "Hf28": 2.602}, "bond_angles_degrees": [88.6, 95.3, 97.1, 110.3, 133.4, 137.0], "iao_charge": -0.81}, {"atom": "Hf3", "bonds_angstrom": {"O184": 2.023, "O175": 2.037, "O219": 2.077, "O46": 2.131, "O75": 2.18, "O86": 2.221}, "iao_charge": 1.53, "iao_charge_in_the_clean_stack": 1.5}, {"atom": "O207", "bonds_angstrom": {"Hf7": 2.039, "Hf5": 2.047, "Hf18": 2.103}, "bond_angles_degrees": [100.4, 106.0, 136.6], "iao_charge": -0.74, "iao_charge_in_the_clean_stack": -0.77}, {"atom": "Hf6", "bonds_angstrom": {"O56": 2.056, "O213": 2.058, "O57": 2.101, "O194": 2.149, "O251": 2.187, "O43": 2.329, "O92": 2.395, "O79": 2.526}, "iao_charge": 1.52, "iao_charge_in_the_clean_stack": 1.55}, {"atom": "O90", "bonds_angstrom": {"Hf37": 2.033, "Hf26": 2.041, "Hf40": 2.209}, "bond_angles_degrees": [102.0, 102.8, 150.2], "iao_charge": -0.74, "iao_charge_in_the_clean_stack": -0.81}, {"atom": "Hf7", "bonds_angstrom": {"O207": 2.039, "O249": 2.119, "O102": 2.12, "O111": 2.173, "O193": 2.203, "O84": 2.226, "O114": 2.291}, "iao_charge": 1.54, "iao_charge_in_the_clean_stack": 1.53}, {"atom": "O109", "bonds_angstrom": {"Al170": 1.996, "Hf30": 2.03, "Hf18": 2.084}, "bond_angles_degrees": [96.6, 97.1, 135.3], "iao_charge": -0.81, "iao_charge_in_the_clean_stack": -0.8}, {"atom": "Hf28", "bonds_angstrom": {"O222": 1.947, "O58": 2.06, "O89": 2.089, "O57": 2.131, "O79": 2.191, "O184": 2.358, "O251": 2.602}, "iao_charge": 1.57, "iao_charge_in_the_clean_stack": 1.58}], "new_bonds_angstrom": {"Hf3–O86": 2.22, "Hf6–O79": 2.53, "Hf6–O251": 2.19, "Hf7–O111": 2.17, "Hf8–O251": 2.23, "Hf9–O249": 2.09, "Hf22–O53": 2.57, "Hf26–O90": 2.04, "Hf28–O251": 2.6, "Hf37–O90": 2.03, "Hf40–O251": 2.1, "O109–Al170": 2.0}, "broken_bonds_angstrom": {"Hf3–O207": 3.23, "Hf6–O90": 3.62, "Hf7–O109": 3.39, "Hf28–O90": 3.26, "Hf37–O86": 3.28, "Hf38–O46": 3.0, "O86–Al161": 2.35}, "largest_move_of_a_host_atom_angstrom": {"within 5 Å": 2.44, "beyond": 1.11}, "included_correction_for_periodic_images_eV": 0.08, "near_atoms_angstrom": {"O77": [-1.04, -0.36, 0.76], "O57": [-0.82, 1.0, -1.53], "Hf4": [0.31, -1.84, 1.18], "O114": [1.06, -1.67, -1.0], "Hf8": [-0.56, 1.14, 2.13], "O213": [1.11, 1.88, 1.21], "Hf1": [-0.03, -0.52, -2.48], "Hf6": [0.51, 2.39, -0.69], "O43": [1.74, 0.79, -1.86], "O41": [0.66, -0.48, 2.67], "O251": [-1.31, 2.47, 0.51], "O234": [2.89, 0.03, 0.65], "O97": [-1.84, -1.4, -2.03], "Hf33": [-2.71, -1.5, -0.1], "O246": [-1.18, -2.9, 0.13], "Hf21": [3.09, -0.74, -1.18], "O58": [-3.41, 0.42, -0.63], "Hf28": [-2.68, 2.04, -1.66], "O194": [2.62, 2.8, -0.57], "O79": [-1.01, 3.14, -2.56], "O102": [1.79, -1.57, -3.46], "O56": [0.63, 4.39, -0.21], "Hf7": [1.57, -3.4, -2.41], "O92": [1.47, 3.39, -2.65], "O249": [1.64, -4.31, -0.49], "O84": [3.53, -2.7, -1.63], "Hf26": [-0.43, -4.8, 0.1], "O89": [-3.83, 2.96, -0.18], "Hf40": [-2.56, 3.95, 1.31], "O222": [-3.62, 1.26, -3.18], "O111": [-0.2, -4.61, -2.03], "O90": [-1.97, 5.02, -0.53], "Hf5": [2.37, 4.79, -1.26], "Hf37": [-1.72, 5.04, -2.55], "O184": [-3.52, 4.08, -2.49], "O193": [0.99, -4.11, -4.41], "Hf30": [2.84, -1.39, -5.28], "O75": [4.31, 3.92, -2.02], "O207": [2.75, -5.0, -2.87], "O109": [3.55, -3.29, -5.16], "O219": [-4.73, -4.1, -3.94], "O175": [-5.27, -5.05, -1.31], "Hf18": [2.69, -5.18, -4.96], "O86": [-3.94, 4.58, -4.92], "Hf3": [-5.18, 5.04, -3.13], "O46": [4.51, 4.9, -4.81], "Al170": [4.07, -3.46, -7.08]}}, "higher_forms_without_the_electronic_search": {"r²SCAN": [{"eV_higher": 0.41, "net_spin_moment_mu_B": 0, "new_bonds_angstrom": {"Hf3–O86": 2.25, "Hf3–O199": 2.56, "Hf5–O111": 2.05, "Hf6–O77": 2.17, "Hf6–O234": 2.3, "Hf6–O251": 2.13, "Hf9–O56": 2.05, "Hf9–O249": 2.34, "Hf11–O180": 2.7, "Hf16–O52": 2.35, "Hf18–O92": 2.33, "Hf26–O90": 2.1, "Hf28–O251": 2.34, "Hf37–O90": 2.08, "Hf40–O251": 2.05, "O71–Al121": 2.19, "O113–Al122": 2.02}, "broken_bonds_angstrom": {"Hf3–O207": 3.1, "Hf6–O56": 3.76, "Hf6–O90": 4.41, "Hf6–O92": 4.02, "Hf11–O113": 2.97, "Hf16–O99": 3.03, "Hf19–O234": 3.1, "Hf28–O90": 3.56, "Hf33–O77": 3.33, "Hf37–O86": 3.37, "Hf40–O50": 3.07}}, {"eV_higher": 1.69, "net_spin_moment_mu_B": 0, "new_bonds_angstrom": {"Hf8–O251": 2.19, "Hf15–O251": 2.09, "Hf22–O103": 2.51, "Hf31–O251": 2.2, "Hf40–O251": 2.19}, "broken_bonds_angstrom": {"Hf31–O99": 3.05, "Hf40–O226": 2.94}}, {"eV_higher": 2.57, "net_spin_moment_mu_B": 0, "new_bonds_angstrom": {"Hf8–O90": 2.63, "Hf8–O251": 2.11, "Hf12–O117": 2.34, "Hf15–O251": 2.29, "Hf19–O215": 2.2, "Hf22–O103": 2.16, "Hf27–O251": 2.22, "Hf31–O251": 2.19}, "broken_bonds_angstrom": {"Hf27–O192": 3.23, "Hf31–O99": 2.98, "Hf33–O215": 2.97}}]}}], "to_add_to_HSE06's_formation_energies_eV": {"with O from amorphous HfO₂ that is in equilibrium with the element Hf": 5.2}, "agreement_of_the_functionals": {"formation_energies_of_one_sign": "3 of 5"}, "run_times": ["r²SCAN relaxation in our DFT code, 28 runs (250 to 251 atoms): 68 to 1,278 s each on 16 vCPUs (AMD EPYC, AMD EPYC 9755, Intel Xeon, Intel Xeon 6975P-C).", "search of the defect's forms with the learned potential PET-MAD, 2 runs (251 atoms): 213 to 317 s each on 16 vCPUs (AMD EPYC, Intel Xeon).", "r²SCAN single point with a search for lower states in our DFT code, 7 runs (250 to 251 atoms): 233 to 513 s each on 16 vCPUs (AMD EPYC, Intel Xeon).", "r²SCAN rough single points on the proposed forms in our DFT code, 8 runs (251 atoms): 151 to 438 s each on 16 vCPUs (AMD EPYC, Intel Xeon).", "r²SCAN relaxation in our DFT code, 15 runs (251 atoms): 12 to 34 s each on one H100.", "relaxations with a learned potential, and not DFT, 10 runs (251 atoms): 10 to 25 s each on one shared H100.", "HSE06 relaxation in our DFT code, 6 runs (250 to 251 atoms): 497 to 1,474 s each on 16 vCPUs (AMD EPYC, Intel Xeon).", "HSE06 single point with a search for lower states in our DFT code (250 atoms): 50 s on one H200.", "HSE06 relaxation in our DFT code, 3 runs (251 atoms): 664 to 877 s each on 32 vCPUs (AMD EPYC).", "HSE06 single point with a search for lower states in our DFT code, 7 runs (251 atoms): 1,012 to 2,659 s each on 32 vCPUs (AMD EPYC, Intel Xeon).", "HISS single point with a search for lower states in our DFT code, 5 runs (251 atoms): 952 to 2,891 s each on 32 vCPUs (AMD EPYC, Intel Xeon).", "HISS single point with a search for lower states in our DFT code (250 atoms): 88 s on one H200.", "TASK single point with a search for lower states in our DFT code, 6 runs (250 to 251 atoms): 205 to 958 s each on 16 vCPUs (AMD EPYC, Intel Xeon).", "HSE06 relaxation in our DFT code (500 atoms): 27 s on one H200.", "HSE06 relaxation in our DFT code, 5 runs (501 atoms): 65 to 364 s each on one H100."]}